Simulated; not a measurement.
{"formula": "C4H2N2NiO5S", "space_group": "P2_1", "property": "magnetic ground state among collinear orders", "method": {"name": "r²SCAN+rVV10", "program": "dft", "known_error": "On insulators without a U in our tests, it told rightly whether a magnet has a net moment or is an antiferromagnet in 124 of 135, missed measured ordered moments by 0.4 μB on average, and gave an order to 9 of 22 that really have none. Its competing phases and elements may have used any of our builds. Put on one zero, their energies agreed within 0.13 meV per atom in nine of ten, but about one magnetic run in fifty ended in another state."}, "notes": ["The moments are spins alone, and a site's is that within a sphere whose radius is about 0.4 of its atom's shortest bond.", "A label such as Ni1 counts that element's sites, in the structure's order.", "Without a U, the gap in r²SCAN+rVV10 of a compound with moments on an open d shell can be several times too narrow."], "caution": "Some of these results are doubtful; see the notes after them.", "structure": {"cell": {"a": 7.037, "b": 7.018, "c": 12.971, "beta": 91.44}, "sites": [["Ni", "2a", 0.2054, 0, 0.3191], ["Ni", "2a", 0.2795, 0.996, 0.8201], ["C", "2a", 0.0917, 0.6901, 0.192], ["C", "2a", 0.1904, 0.824, 0.121], ["C", "2a", 0.2026, 0.6588, 0.9352], ["C", "2a", 0.228, 0.8133, 0.0146], ["C", "2a", 0.4029, 0.9243, 0.5103], ["C", "2a", 0.4195, 0.9302, 0.6191], ["C", "2a", 0.4235, 0.3703, 0.3064], ["C", "2a", 0.451, 0.407, 0.5717], ["O", "2a", -0.0052, 0.5601, 0.152], ["O", "2a", 0.0646, 0.5866, 0.6718], ["O", "2a", 0.1064, 0.7304, 0.2868], ["O", "2a", 0.1745, 0.4916, 0.9601], ["O", "2a", 0.2212, 0.717, 0.8425], ["O", "2a", 0.2806, 0.3913, 0.5481], ["O", "2a", 0.289, 0.2762, 0.3404], ["O", "2a", 0.3585, 0.2721, 0.8295], ["O", "2a", 0.4491, 0.4145, 0.2134], ["O", "2a", 0.4811, 0.9189, 0.3361], ["N", "2a", 0.2259, 0.9624, 0.4771], ["N", "2a", 0.2351, 0.993, 0.1613], ["N", "2a", 0.257, 0.9816, 0.6621], ["N", "2a", 0.3002, 0.9752, 0.9798], ["H", "2a", 0.1276, 0.6221, 0.7379], ["H", "2a", 0.1477, 0.4957, 0.6359], ["H", "2a", 0.2751, 0.3586, 0.8681], ["H", "2a", 0.4024, 0.3366, 0.767], ["S", "2a", 0.0916, 0.0106, 0.5734], ["S", "2a", 0.3179, 0.1317, 0.0719]], "relaxed_in": "r²SCAN+rVV10", "starting_structure": "a measured one from the Crystallography Open Database"}, "values": {"magnetic_order": "antiferromagnetic", "kind_of_order_is_decided_in_this_method": true, "net_moment_μB_per_formula_unit": 0.0, "site_moments_μB": {"Ni1": [1.65, -1.65], "Ni2": [1.65, -1.65], "O1": [0.03, -0.03], "O3": [0.04, -0.04], "O5": [0.04, -0.04], "O9": [0.04, -0.04], "O10": [0.04, -0.04], "N1": [0.03, -0.03], "N3": [0.03, -0.03]}, "list_of_orders": [{"order": "the ground state's order (spins opposed in none of the Ni1–Ni2 pairs at 5.17 Å, none at 5.37 Å and all at 6.51 Å)", "energy_meV_per_magnetic_atom": -9.9}, {"order": "spins opposed in none of the Ni1–Ni2 pairs at 5.17 Å, all at 5.37 Å and all at 6.51 Å", "energy_meV_per_magnetic_atom": -9.8}, {"order": "spins opposed in all of the Ni1–Ni2 pairs at 5.17 Å, none at 5.37 Å and all at 6.51 Å", "energy_meV_per_magnetic_atom": -9.3}, {"order": "spins opposed in all of the Ni1–Ni2 pairs at 5.17 Å, all at 5.37 Å and all at 6.51 Å", "energy_meV_per_magnetic_atom": -9.2}, {"order": "parallel spins", "energy_meV_per_magnetic_atom": 0}]}, "ground_state": {"method": "r²SCAN+rVV10", "program": "dft", "energy_above_hull_meV_per_atom": 178}, "notes_on_the_results": {"notes": ["By their coarse meshes of k-points, the list's energies can be several meV off.", "Spins are parallel out to 5.41 Å, and opposed in all of the Ni1–Ni2 pairs at 6.51 Å and in all of the Ni2–Ni2 pairs at 6.56 Å. The spins form alternating (111) layers, 2.0 to 2.7 Å apart.", "This is the lowest state found from 22 collinear starts. The list's distances and energies, per Ni, are from rougher runs with fewer k-points, on the structure relaxed from parallel spins. With the full k-points, and relaxed only where that promised a gain, this state lies 9.9 meV per Ni below parallel spins. Relaxing this order promised next to no gain, so its structure is the one to which the parallel start relaxed. The list leaves out further states, from −5.1 up."]}}